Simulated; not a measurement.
{"material": "amorphous Si₀.₅Zr₀.₅O₁.₄₅N₀.₃₆ on GaN", "family": "amorphous insulators on GaN and silicon carbide", "design": {"channel": "GaN", "host": "Zr", "guest": "Si", "share": 0.5, "nitrogen": 0.2}, "what": "one periodic stack of amorphous Si₀.₅Zr₀.₅O₁.₄₅N₀.₃₆ and GaN(0001), with two interfaces", "formula": "Ga120Zr20H18N136O65Si20", "method": "Quenched from the melt with the learned potential PET-MAD, and partly relaxed in r²SCAN with the channel's inner planes held. The barriers use this stack's line-up, HSE06 edges for the channel, and dielectric-dependent PBE0 edges for the vibrating glass. The channel is two mirrored halves, whose backs are capped with hydrogen and face each other across a gap.", "check_against_measurements": {"summary": "Barriers for holes were compared with 18 photoemission values from three groups, mostly of simple oxides on GaN. A change of insulator within one group's values was 0.63 eV off, against 1.03 eV for predicting no change, but among the metal oxides alone it was hardly better than predicting no change. Barriers for electrons failed the same check (1.6 eV off, no better than no change), and oxynitrides, the interface's own dipole and the other properties are unchecked.", "properties": {"barrier for holes": {"bar": "missed, with an error in a change of 0.63 eV, where 0.5 was allowed and predicting no change gives 1.03", "least_change_taken_as_resolved": "0.65 eV"}}, "failed": {"barrier for electrons": "an error in a change of 1.63 eV, against a bar of 0.50 and 1.60 for predicting no change"}}, "known_limit": "Against 12 measured cases on GaN and SiC, ten of this method's conduction edges were within about 0.8 eV, as often high as low. MgO's was about 3 eV too low, and that of an oxide of Al and Ti 1.5 eV too high. So a change in the barrier for electrons between insulators was no better than predicting none.", "caveats": ["By our own rule, a cell is partly crystallised if its cations' strongest Bragg peak is over half a perfect crystal's. Glassy ones have 0.15 to 0.4 of it, and some lie between.", "The hybrid's gaps of these glasses can miss those of real films by about 2 eV either way. Silica's is 9.9 eV against a measured 8.9 (Afanas'ev and Stesmans, 2000), and MgO's barriers on GaN are 2.3 eV for holes and 0.1 for electrons, against a measured 1.2 and 2.8 (Supardan and colleagues, 2019)."], "against_photoemission": "This very pair wasn't compared. In the check's SiO₂ on GaN, the barrier for holes is within 0.1 eV of the median of 2 series of measurements (whose values span 1.2 eV). In the check's ZrO₂ on GaN, the insulator's conduction edge over the channel's valence edge is 0.32 eV below one group's measured value, and the barrier for holes is 0.75 eV above one group's measured value. Nitrogen moves the valence edge, and this design may miss by another amount.", "quench_ps": 13.8, "partly_crystallised": false, "strongest_bragg_peak_of_the_cations": 0.249, "barriers_ev": {"electrons": 2.211, "holes": 0.392}, "r2scan_gap_at_one_k_point_ev": 2.095, "largest_force_left_ev_angstrom": 0.057, "structure_from_learned_potential": {"lattice_angstrom": [[9.567, 5.524, 0.0], [-9.567, 5.524, 0.0], [0.0, 0.0, 46.23]], "sites_fractional": [["Ga", 0.0051, 0.5014, 0.6088], ["Ga", 0.1704, 0.8355, 0.6065], ["Ga", 0.0079, 0.0023, 0.6104], ["Ga", 0.1722, 0.3399, 0.6093], ["Ga", 0.3379, 0.6719, 0.6059], ["Ga", 0.3376, 0.1676, 0.6034], ["Ga", 0.5012, 0.5094, 0.6075], ["Ga", 0.6744, 0.841, 0.6073], ["Ga", 0.5028, 0.0005, 0.6057], ["Ga", 0.6786, 0.3407, 0.6069], ["Ga", 0.8376, 0.6683, 0.6054], ["Ga", 0.8355, 0.1682, 0.6051], ["N", 0.168, 0.6676, 0.5934], ["N", 0.3366, 0.0009, 0.591], ["N", 0.1702, 0.1716, 0.5945], ["N", 0.3343, 0.5022, 0.5927], ["N", 0.5067, 0.8367, 0.5926], ["N", 0.508, 0.341, 0.5945], ["N", 0.6708, 0.6712, 0.5934], ["N", 0.8437, 0.0051, 0.5932], ["N", 0.6691, 0.1706, 0.5931], ["N", 0.8407, 0.5038, 0.5924], ["N", 0.0033, 0.8365, 0.5937], ["N", 0.0045, 0.3353, 0.5937], ["Ga", 0.1663, 0.6664, 0.551], ["Ga", 0.3335, 0.9994, 0.5498], ["Ga", 0.1656, 0.1673, 0.5515], ["Ga", 0.3329, 0.4996, 0.5508], ["Ga", 0.501, 0.8336, 0.5506], ["Ga", 0.5019, 0.3353, 0.5511], ["Ga", 0.667, 0.6673, 0.5509], ["Ga", 0.8353, 0.0003, 0.5511], ["Ga", 0.6666, 0.1672, 0.5506], ["Ga", 0.8348, 0.5004, 0.5505], ["Ga", 0.0008, 0.8346, 0.5511], ["Ga", 0.0013, 0.3343, 0.5512], ["N", 0.0, 0.5, 0.5369], ["N", 0.1667, 0.8333, 0.5369], ["N", 0.0, 0.0, 0.5369], ["N", 0.1667, 0.3333, 0.5369], ["N", 0.3333, 0.6667, 0.5369], ["N", 0.3333, 0.1667, 0.5369], ["N", 0.5, 0.5, 0.5369], ["N", 0.6667, 0.8333, 0.5369], ["N", 0.5, 0.0, 0.5369], ["N", 0.6667, 0.3333, 0.5369], ["N", 0.8333, 0.6667, 0.5369], ["N", 0.8333, 0.1667, 0.5369], ["Ga", 0.0, 0.5, 0.4946], ["Ga", 0.1667, 0.8333, 0.4946], ["Ga", 0.0, 0.0, 0.4946], ["Ga", 0.1667, 0.3333, 0.4946], ["Ga", 0.3333, 0.6667, 0.4946], ["Ga", 0.3333, 0.1667, 0.4946], ["Ga", 0.5, 0.5, 0.4946], ["Ga", 0.6667, 0.8333, 0.4946], ["Ga", 0.5, 0.0, 0.4946], ["Ga", 0.6667, 0.3333, 0.4946], ["Ga", 0.8333, 0.6667, 0.4946], ["Ga", 0.8333, 0.1667, 0.4946], ["N", 0.1667, 0.6667, 0.4807], ["N", 0.3333, 1.0, 0.4807], ["N", 0.1667, 0.1667, 0.4807], ["N", 0.3333, 0.5, 0.4807], ["N", 0.5, 0.8333, 0.4807], ["N", 0.5, 0.3333, 0.4807], ["N", 0.6667, 0.6667, 0.4807], ["N", 0.8333, 1.0, 0.4807], ["N", 0.6667, 0.1667, 0.4807], ["N", 0.8333, 0.5, 0.4807], ["N", 0.0, 0.8333, 0.4807], ["N", 1.0, 0.3333, 0.4807], ["Ga", 0.1667, 0.6667, 0.4384], ["Ga", 0.3333, 1.0, 0.4384], ["Ga", 0.1667, 0.1667, 0.4384], ["Ga", 0.3333, 0.5, 0.4384], ["Ga", 0.5, 0.8333, 0.4384], ["Ga", 0.5, 0.3333, 0.4384], ["Ga", 0.6667, 0.6667, 0.4384], ["Ga", 0.8333, 1.0, 0.4384], ["Ga", 0.6667, 0.1667, 0.4384], ["Ga", 0.8333, 0.5, 0.4384], ["Ga", 0.0, 0.8333, 0.4384], ["Ga", 1.0, 0.3333, 0.4384], ["N", 0.0, 0.5, 0.4245], ["N", 0.1667, 0.8333, 0.4245], ["N", 0.0, 0.0, 0.4245], ["N", 0.1667, 0.3333, 0.4245], ["N", 0.3333, 0.6667, 0.4245], ["N", 0.3333, 0.1667, 0.4245], ["N", 0.5, 0.5, 0.4245], ["N", 0.6667, 0.8333, 0.4245], ["N", 0.5, 0.0, 0.4245], ["N", 0.6667, 0.3333, 0.4245], ["N", 0.8333, 0.6667, 0.4245], ["N", 0.8333, 0.1667, 0.4245], ["Ga", 0.0, 0.5, 0.3822], ["Ga", 0.1667, 0.8333, 0.3822], ["Ga", 0.0, 0.0, 0.3822], ["Ga", 0.1667, 0.3333, 0.3822], ["Ga", 0.3333, 0.6667, 0.3822], ["Ga", 0.3333, 0.1667, 0.3822], ["Ga", 0.5, 0.5, 0.3822], ["Ga", 0.6667, 0.8333, 0.3822], ["Ga", 0.5, 0.0, 0.3822], ["Ga", 0.6667, 0.3333, 0.3822], ["Ga", 0.8333, 0.6667, 0.3822], ["Ga", 0.8333, 0.1667, 0.3822], ["N", 0.1667, 0.6667, 0.3684], ["N", 0.3333, 1.0, 0.3684], ["N", 0.1667, 0.1667, 0.3684], ["N", 0.3333, 0.5, 0.3684], ["N", 0.5, 0.8333, 0.3684], ["N", 0.5, 0.3333, 0.3684], ["N", 0.6667, 0.6667, 0.3684], ["N", 0.8333, 1.0, 0.3684], ["N", 0.6667, 0.1667, 0.3684], ["N", 0.8333, 0.5, 0.3684], ["N", 0.0, 0.8333, 0.3684], ["N", 1.0, 0.3333, 0.3684], ["H", 0.3333, 1.0, 0.3463], ["H", 0.1667, 0.1667, 0.3463], ["H", 0.3333, 0.5, 0.3463], ["H", 0.5, 0.8333, 0.3463], ["H", 0.6667, 0.6667, 0.3463], ["H", 0.6667, 0.1667, 0.3463], ["H", 0.8333, 0.5, 0.3463], ["H", 0.0, 0.8333, 0.3463], ["H", 1.0, 0.3333, 0.3463], ["Ga", 0.9971, 0.4928, 0.0033], ["Ga", 0.1634, 0.8295, 0.0021], ["Ga", 0.995, 0.9971, 0.0019], ["Ga", 0.1613, 0.3255, 0.9992], ["Ga", 0.3308, 0.6625, 0.9995], ["Ga", 0.3276, 0.1626, 0.0007], ["Ga", 0.4962, 0.4943, 0.9974], ["Ga", 0.6615, 0.8322, 0.9975], ["Ga", 0.4973, 0.9958, 0.0026], ["Ga", 0.664, 0.3271, 0.0], ["Ga", 0.8282, 0.6633, 1.0], ["Ga", 0.8293, 0.1595, 0.0023], ["N", 0.1643, 0.6618, 0.0144], ["N", 0.331, 0.9973, 0.0144], ["N", 0.1627, 0.1627, 0.015], ["N", 0.3308, 0.4945, 0.0126], ["N", 0.4965, 0.829, 0.0144], ["N", 0.4991, 0.3299, 0.0129], ["N", 0.6605, 0.6635, 0.012], ["N", 0.8261, 0.9936, 0.0153], ["N", 0.6647, 0.1647, 0.0147], ["N", 0.8285, 0.4949, 0.0138], ["N", 0.9944, 0.8283, 0.0144], ["N", 0.9962, 0.3261, 0.0153], ["Ga", 0.1674, 0.6664, 0.0566], ["Ga", 0.3332, 0.0002, 0.0566], ["Ga", 0.1661, 0.1666, 0.0565], ["Ga", 0.3333, 0.4991, 0.0553], ["Ga", 0.5003, 0.8323, 0.0562], ["Ga", 0.5001, 0.3335, 0.0557], ["Ga", 0.6653, 0.6666, 0.0551], ["Ga", 0.8319, 0.9986, 0.0567], ["Ga", 0.6669, 0.1671, 0.0568], ["Ga", 0.8323, 0.4994, 0.0564], ["Ga", 0.9989, 0.8327, 0.0564], ["Ga", 0.0002, 0.332, 0.0569], ["N", 0.0, 0.5, 0.07], ["N", 0.1667, 0.8333, 0.07], ["N", 0.0, 0.0, 0.07], ["N", 0.1667, 0.3333, 0.07], ["N", 0.3333, 0.6667, 0.07], ["N", 0.3333, 0.1667, 0.07], ["N", 0.5, 0.5, 0.07], ["N", 0.6667, 0.8333, 0.07], ["N", 0.5, 0.0, 0.07], ["N", 0.6667, 0.3333, 0.07], ["N", 0.8333, 0.6667, 0.07], ["N", 0.8333, 0.1667, 0.07], ["Ga", 0.0, 0.5, 0.1124], ["Ga", 0.1667, 0.8333, 0.1124], ["Ga", 0.0, 0.0, 0.1124], ["Ga", 0.1667, 0.3333, 0.1124], ["Ga", 0.3333, 0.6667, 0.1124], ["Ga", 0.3333, 0.1667, 0.1124], ["Ga", 0.5, 0.5, 0.1124], ["Ga", 0.6667, 0.8333, 0.1124], ["Ga", 0.5, 0.0, 0.1124], ["Ga", 0.6667, 0.3333, 0.1124], ["Ga", 0.8333, 0.6667, 0.1124], ["Ga", 0.8333, 0.1667, 0.1124], ["N", 0.1667, 0.6667, 0.1262], ["N", 0.3333, 1.0, 0.1262], ["N", 0.1667, 0.1667, 0.1262], ["N", 0.3333, 0.5, 0.1262], ["N", 0.5, 0.8333, 0.1262], ["N", 0.5, 0.3333, 0.1262], ["N", 0.6667, 0.6667, 0.1262], ["N", 0.8333, 1.0, 0.1262], ["N", 0.6667, 0.1667, 0.1262], ["N", 0.8333, 0.5, 0.1262], ["N", 0.0, 0.8333, 0.1262], ["N", 1.0, 0.3333, 0.1262], ["Ga", 0.1667, 0.6667, 0.1685], ["Ga", 0.3333, 1.0, 0.1685], ["Ga", 0.1667, 0.1667, 0.1685], ["Ga", 0.3333, 0.5, 0.1685], ["Ga", 0.5, 0.8333, 0.1685], ["Ga", 0.5, 0.3333, 0.1685], ["Ga", 0.6667, 0.6667, 0.1685], ["Ga", 0.8333, 1.0, 0.1685], ["Ga", 0.6667, 0.1667, 0.1685], ["Ga", 0.8333, 0.5, 0.1685], ["Ga", 0.0, 0.8333, 0.1685], ["Ga", 1.0, 0.3333, 0.1685], ["N", 0.0, 0.5, 0.1824], ["N", 0.1667, 0.8333, 0.1824], ["N", 0.0, 0.0, 0.1824], ["N", 0.1667, 0.3333, 0.1824], ["N", 0.3333, 0.6667, 0.1824], ["N", 0.3333, 0.1667, 0.1824], ["N", 0.5, 0.5, 0.1824], ["N", 0.6667, 0.8333, 0.1824], ["N", 0.5, 0.0, 0.1824], ["N", 0.6667, 0.3333, 0.1824], ["N", 0.8333, 0.6667, 0.1824], ["N", 0.8333, 0.1667, 0.1824], ["Ga", 0.0, 0.5, 0.2247], ["Ga", 0.1667, 0.8333, 0.2247], ["Ga", 0.0, 0.0, 0.2247], ["Ga", 0.1667, 0.3333, 0.2247], ["Ga", 0.3333, 0.6667, 0.2247], ["Ga", 0.3333, 0.1667, 0.2247], ["Ga", 0.5, 0.5, 0.2247], ["Ga", 0.6667, 0.8333, 0.2247], ["Ga", 0.5, 0.0, 0.2247], ["Ga", 0.6667, 0.3333, 0.2247], ["Ga", 0.8333, 0.6667, 0.2247], ["Ga", 0.8333, 0.1667, 0.2247], ["N", 0.1667, 0.6667, 0.2386], ["N", 0.3333, 1.0, 0.2386], ["N", 0.1667, 0.1667, 0.2386], ["N", 0.3333, 0.5, 0.2386], ["N", 0.5, 0.8333, 0.2386], ["N", 0.5, 0.3333, 0.2386], ["N", 0.6667, 0.6667, 0.2386], ["N", 0.8333, 1.0, 0.2386], ["N", 0.6667, 0.1667, 0.2386], ["N", 0.8333, 0.5, 0.2386], ["N", 0.0, 0.8333, 0.2386], ["N", 1.0, 0.3333, 0.2386], ["H", 0.3333, 1.0, 0.2606], ["H", 0.1667, 0.1667, 0.2606], ["H", 0.3333, 0.5, 0.2606], ["H", 0.5, 0.8333, 0.2606], ["H", 0.6667, 0.6667, 0.2606], ["H", 0.6667, 0.1667, 0.2606], ["H", 0.8333, 0.5, 0.2606], ["H", 0.0, 0.8333, 0.2606], ["H", 1.0, 0.3333, 0.2606], ["Zr", 0.4634, 0.9123, 0.7039], ["Si", 0.3594, 0.24, 0.8134], ["Si", 0.4114, 0.2516, 0.8809], ["O", 0.3026, 0.1594, 0.9617], ["O", 0.525, 0.0189, 0.9624], ["Si", 0.7656, 0.017, 0.666], ["Zr", 0.8845, 0.857, 0.8886], ["O", 0.0276, 0.5833, 0.8613], ["Si", 0.3126, 0.4187, 0.7717], ["N", 0.3412, 0.9327, 0.907], ["O", 0.5316, 0.6481, 0.7017], ["O", 0.7094, 0.3842, 0.7354], ["O", 0.761, 0.5373, 0.8514], ["N", 0.1274, 0.0541, 0.7098], ["Zr", 0.1023, 0.457, 0.8879], ["O", 0.662, 0.2945, 0.9559], ["O", 0.1415, 0.4578, 0.7003], ["N", 0.4926, 0.5169, 0.6491], ["O", 0.7161, 0.628, 0.7367], ["O", 0.5092, 0.1806, 0.8783], ["O", 0.7295, 0.6635, 0.8974], ["Zr", 0.5405, 0.773, 0.8534], ["O", 0.767, 0.897, 0.8564], ["O", 0.3569, 0.2494, 0.8482], ["O", 0.8355, 0.6479, 0.6466], ["O", 0.181, 0.274, 0.7601], ["O", 0.7011, 0.3788, 0.6487], ["O", 0.8202, 0.6282, 0.9603], ["O", 0.6251, 0.0825, 0.9134], ["O", 0.3146, 0.71, 0.7013], ["O", 0.2414, 0.8898, 0.8379], ["Si", 0.0026, 0.9953, 0.6832], ["Zr", 0.3305, 0.5498, 0.6745], ["O", 0.6565, 0.4995, 0.6901], ["Zr", 0.9838, 0.322, 0.6734], ["O", 0.8346, 0.1227, 0.822], ["Zr", 0.3032, 0.3394, 0.9325], ["Si", 0.8244, 0.328, 0.739], ["O", 0.9654, 0.3325, 0.9155], ["Si", 0.9349, 0.2875, 0.8277], ["O", 0.292, 0.5534, 0.7778], ["Zr", 0.4851, 0.8263, 0.9345], ["O", 0.8698, 0.9974, 0.9132], ["O", 0.0461, 0.0055, 0.6494], ["O", 0.3435, 0.1265, 0.7442], ["Si", 0.7913, 0.9593, 0.8223], ["N", 0.9115, 0.5772, 0.6989], ["Si", 0.3043, 0.12, 0.7086], ["N", 0.9785, 0.4675, 0.7506], ["N", 0.6708, 0.8688, 0.9569], ["O", 0.0495, 0.3683, 0.803], ["Si", 0.4932, 0.0345, 0.8883], ["O", 0.3419, 0.6709, 0.6452], ["O", 0.0195, 0.3137, 0.8575], ["Si", 0.8337, 0.997, 0.9471], ["Si", 0.7589, 0.529, 0.7178], ["Si", 0.9898, 0.3241, 0.9493], ["N", 0.4811, 0.9476, 0.7457], ["Si", 0.3437, 0.0024, 0.6556], ["O", 0.3535, 0.6871, 0.9604], ["Zr", 0.6718, 0.4807, 0.931], ["O", 0.2149, 0.7125, 0.7581], ["O", 0.489, 0.2319, 0.7997], ["N", 0.5338, 0.4142, 0.8939], ["O", 0.8455, 0.3719, 0.8293], ["O", 0.2607, 0.4448, 0.9032], ["Si", 0.5641, 0.6229, 0.7359], ["Zr", 0.1429, 0.0764, 0.7561], ["Zr", 0.1455, 0.7915, 0.8788], ["O", 0.4396, 0.4736, 0.7476], ["O", 0.2143, 0.096, 0.8026], ["Zr", 0.5067, 0.3534, 0.6635], ["O", 0.855, 0.2838, 0.7075], ["Zr", 0.0916, 0.5503, 0.7858], ["N", 0.1334, 0.3159, 0.9587], ["O", 0.5057, 0.7597, 0.8966], ["O", 0.4938, 0.4626, 0.9568], ["Zr", 0.5277, 0.1288, 0.7683], ["O", 0.3824, 0.2805, 0.6972], ["N", 0.8268, 0.1624, 0.9582], ["O", 0.9145, 0.9386, 0.8091], ["O", 0.9229, 0.0914, 0.6832], ["O", 0.2006, 0.8691, 0.6453], ["N", 0.2784, 0.1756, 0.9053], ["O", 0.9645, 0.997, 0.9631], ["O", 0.3636, 0.7402, 0.8242], ["Zr", 0.4353, 0.7891, 0.7751], ["O", 0.152, 0.826, 0.9625], ["Zr", 0.11, 0.6088, 0.7191], ["O", 0.9803, 0.6395, 0.8108], ["Si", 0.6625, 0.1488, 0.9464], ["O", 0.5666, 0.7443, 0.7551], ["N", 0.5052, 0.9524, 0.8586], ["Zr", 0.0627, 0.8841, 0.8119], ["O", 0.7329, 0.207, 0.7626], ["O", 0.8705, 0.8421, 0.6919], ["N", 0.7082, 0.8652, 0.6474], ["O", 0.3676, 0.1564, 0.6433], ["O", 0.4799, 0.9934, 0.6454], ["Si", 0.8953, 0.5324, 0.8385], ["Si", 0.6402, 0.547, 0.8709], ["O", 0.0573, 0.88, 0.7696], ["Zr", 0.2273, 0.9999, 0.9318], ["N", 0.9756, 0.4805, 0.6495], ["Si", 0.8589, 0.5236, 0.6626], ["O", 0.5594, 0.6014, 0.8509], ["O", 0.8143, 0.1583, 0.6458], ["O", 0.4487, 0.9706, 0.7994], ["O", 0.8424, 0.5051, 0.9147], ["N", 0.3614, 0.0223, 0.692], ["O", 0.17, 0.3648, 0.6501], ["O", 0.658, 0.9907, 0.6913], ["N", 0.0417, 0.832, 0.9114], ["O", 0.0014, 0.8399, 0.8562], ["Si", 0.3928, 0.9014, 0.8311], ["O", 0.1428, 0.6454, 0.909], ["Zr", 0.6987, 0.7045, 0.6713], ["Zr", 0.0043, 0.6508, 0.9377], ["O", 0.6318, 0.8627, 0.8109], ["O", 0.9904, 0.4661, 0.963], ["O", 0.3612, 0.3784, 0.8016]]}, "structure_after_r2scan": {"lattice_angstrom": [[9.567, 5.524, 0.0], [-9.567, 5.524, 0.0], [0.0, 0.0, 46.23]], "sites_fractional": [["Ga", 0.0028, 0.4997, 0.6089], ["Ga", 0.1697, 0.8348, 0.6066], ["Ga", 0.0069, 0.0015, 0.6101], ["Ga", 0.1708, 0.3389, 0.6092], ["Ga", 0.3364, 0.6706, 0.6058], ["Ga", 0.3367, 0.1659, 0.6032], ["Ga", 0.4994, 0.5081, 0.6076], ["Ga", 0.6736, 0.8399, 0.6073], ["Ga", 0.502, 0.9992, 0.6053], ["Ga", 0.6763, 0.339, 0.6069], ["Ga", 0.8365, 0.6668, 0.6054], ["Ga", 0.8341, 0.1667, 0.6052], ["N", 0.1666, 0.6666, 0.5934], ["N", 0.3358, 0.9996, 0.5908], ["N", 0.1698, 0.1709, 0.5944], ["N", 0.3329, 0.5013, 0.5925], ["N", 0.5057, 0.8353, 0.5924], ["N", 0.5065, 0.3397, 0.5941], ["N", 0.6701, 0.6702, 0.5933], ["N", 0.8428, 0.0043, 0.5931], ["N", 0.6682, 0.1697, 0.593], ["N", 0.8389, 0.5022, 0.5922], ["N", 0.0025, 0.8355, 0.5937], ["N", 0.0029, 0.334, 0.5937], ["Ga", 0.166, 0.6663, 0.5512], ["Ga", 0.3334, 0.9992, 0.5497], ["Ga", 0.1656, 0.1674, 0.5515], ["Ga", 0.3328, 0.4995, 0.5508], ["Ga", 0.5009, 0.8333, 0.5506], ["Ga", 0.5019, 0.3354, 0.5511], ["Ga", 0.6668, 0.6672, 0.551], ["Ga", 0.8352, 0.0003, 0.5511], ["Ga", 0.6666, 0.1672, 0.5506], ["Ga", 0.8346, 0.5003, 0.5506], ["Ga", 0.0006, 0.8344, 0.5512], ["Ga", 0.0012, 0.3342, 0.5513], ["N", 0.0, 0.5, 0.5369], ["N", 0.1667, 0.8333, 0.5369], ["N", 0.0, 0.0, 0.5369], ["N", 0.1667, 0.3333, 0.5369], ["N", 0.3333, 0.6667, 0.5369], ["N", 0.3333, 0.1667, 0.5369], ["N", 0.5, 0.5, 0.5369], ["N", 0.6667, 0.8333, 0.5369], ["N", 0.5, 0.0, 0.5369], ["N", 0.6667, 0.3333, 0.5369], ["N", 0.8333, 0.6667, 0.5369], ["N", 0.8333, 0.1667, 0.5369], ["Ga", 0.0, 0.5, 0.4946], ["Ga", 0.1667, 0.8333, 0.4946], ["Ga", 0.0, 0.0, 0.4946], ["Ga", 0.1667, 0.3333, 0.4946], ["Ga", 0.3333, 0.6667, 0.4946], ["Ga", 0.3333, 0.1667, 0.4946], ["Ga", 0.5, 0.5, 0.4946], ["Ga", 0.6667, 0.8333, 0.4946], ["Ga", 0.5, 0.0, 0.4946], ["Ga", 0.6667, 0.3333, 0.4946], ["Ga", 0.8333, 0.6667, 0.4946], ["Ga", 0.8333, 0.1667, 0.4946], ["N", 0.1667, 0.6667, 0.4807], ["N", 0.3333, 1.0, 0.4807], ["N", 0.1667, 0.1667, 0.4807], ["N", 0.3333, 0.5, 0.4807], ["N", 0.5, 0.8333, 0.4807], ["N", 0.5, 0.3333, 0.4807], ["N", 0.6667, 0.6667, 0.4807], ["N", 0.8333, 1.0, 0.4807], ["N", 0.6667, 0.1667, 0.4807], ["N", 0.8333, 0.5, 0.4807], ["N", 0.0, 0.8333, 0.4807], ["N", 1.0, 0.3333, 0.4807], ["Ga", 0.1667, 0.6667, 0.4384], ["Ga", 0.3333, 1.0, 0.4384], ["Ga", 0.1667, 0.1667, 0.4384], ["Ga", 0.3333, 0.5, 0.4384], ["Ga", 0.5, 0.8333, 0.4384], ["Ga", 0.5, 0.3333, 0.4384], ["Ga", 0.6667, 0.6667, 0.4384], ["Ga", 0.8333, 1.0, 0.4384], ["Ga", 0.6667, 0.1667, 0.4384], ["Ga", 0.8333, 0.5, 0.4384], ["Ga", 0.0, 0.8333, 0.4384], ["Ga", 1.0, 0.3333, 0.4384], ["N", 0.0, 0.5, 0.4245], ["N", 0.1667, 0.8333, 0.4245], ["N", 0.0, 0.0, 0.4245], ["N", 0.1667, 0.3333, 0.4245], ["N", 0.3333, 0.6667, 0.4245], ["N", 0.3333, 0.1667, 0.4245], ["N", 0.5, 0.5, 0.4245], ["N", 0.6667, 0.8333, 0.4245], ["N", 0.5, 0.0, 0.4245], ["N", 0.6667, 0.3333, 0.4245], ["N", 0.8333, 0.6667, 0.4245], ["N", 0.8333, 0.1667, 0.4245], ["Ga", 0.0, 0.5, 0.3822], ["Ga", 0.1667, 0.8333, 0.3822], ["Ga", 0.0, 0.0, 0.3822], ["Ga", 0.1667, 0.3333, 0.3822], ["Ga", 0.3333, 0.6667, 0.3822], ["Ga", 0.3333, 0.1667, 0.3822], ["Ga", 0.5, 0.5, 0.3822], ["Ga", 0.6667, 0.8333, 0.3822], ["Ga", 0.5, 0.0, 0.3822], ["Ga", 0.6667, 0.3333, 0.3822], ["Ga", 0.8333, 0.6667, 0.3822], ["Ga", 0.8333, 0.1667, 0.3822], ["N", 0.1667, 0.6667, 0.3684], ["N", 0.3333, 1.0, 0.3684], ["N", 0.1667, 0.1667, 0.3684], ["N", 0.3333, 0.5, 0.3684], ["N", 0.5, 0.8333, 0.3684], ["N", 0.5, 0.3333, 0.3684], ["N", 0.6667, 0.6667, 0.3684], ["N", 0.8333, 1.0, 0.3684], ["N", 0.6667, 0.1667, 0.3684], ["N", 0.8333, 0.5, 0.3684], ["N", 0.0, 0.8333, 0.3684], ["N", 1.0, 0.3333, 0.3684], ["H", 0.3333, 1.0, 0.3463], ["H", 0.1667, 0.1667, 0.3463], ["H", 0.3333, 0.5, 0.3463], ["H", 0.5, 0.8333, 0.3463], ["H", 0.6667, 0.6667, 0.3463], ["H", 0.6667, 0.1667, 0.3463], ["H", 0.8333, 0.5, 0.3463], ["H", 0.0, 0.8333, 0.3463], ["H", 1.0, 0.3333, 0.3463], ["Ga", 0.9972, 0.4947, 0.0028], ["Ga", 0.1637, 0.8319, 0.0015], ["Ga", 0.9947, 0.999, 0.0015], ["Ga", 0.1611, 0.3273, 0.9987], ["Ga", 0.3312, 0.6643, 0.9992], ["Ga", 0.3272, 0.1646, 0.0004], ["Ga", 0.4965, 0.4959, 0.9972], ["Ga", 0.6619, 0.8348, 0.9971], ["Ga", 0.4977, 0.9982, 0.0024], ["Ga", 0.6639, 0.329, 0.9995], ["Ga", 0.8287, 0.6654, 0.9997], ["Ga", 0.8296, 0.1621, 0.0018], ["N", 0.1644, 0.6637, 0.014], ["N", 0.3313, 0.9994, 0.0142], ["N", 0.1623, 0.1643, 0.0148], ["N", 0.3312, 0.4961, 0.0124], ["N", 0.4967, 0.8311, 0.0142], ["N", 0.4993, 0.3315, 0.0128], ["N", 0.6609, 0.6655, 0.0118], ["N", 0.8264, 0.9963, 0.0151], ["N", 0.6653, 0.1669, 0.0145], ["N", 0.8287, 0.4966, 0.0136], ["N", 0.995, 0.8307, 0.0141], ["N", 0.9962, 0.3282, 0.015], ["Ga", 0.1674, 0.6666, 0.0563], ["Ga", 0.3331, 0.0004, 0.0564], ["Ga", 0.1659, 0.1668, 0.0563], ["Ga", 0.3333, 0.4993, 0.0551], ["Ga", 0.5003, 0.8326, 0.056], ["Ga", 0.5001, 0.3337, 0.0555], ["Ga", 0.6653, 0.6669, 0.0549], ["Ga", 0.8319, 0.999, 0.0565], ["Ga", 0.667, 0.1674, 0.0567], ["Ga", 0.8322, 0.4996, 0.0561], ["Ga", 0.9989, 0.833, 0.0562], ["Ga", 0.0002, 0.3322, 0.0567], ["N", 0.0, 0.5, 0.07], ["N", 0.1667, 0.8333, 0.07], ["N", 0.0, 0.0, 0.07], ["N", 0.1667, 0.3333, 0.07], ["N", 0.3333, 0.6667, 0.07], ["N", 0.3333, 0.1667, 0.07], ["N", 0.5, 0.5, 0.07], ["N", 0.6667, 0.8333, 0.07], ["N", 0.5, 0.0, 0.07], ["N", 0.6667, 0.3333, 0.07], ["N", 0.8333, 0.6667, 0.07], ["N", 0.8333, 0.1667, 0.07], ["Ga", 0.0, 0.5, 0.1124], ["Ga", 0.1667, 0.8333, 0.1124], ["Ga", 0.0, 0.0, 0.1124], ["Ga", 0.1667, 0.3333, 0.1124], ["Ga", 0.3333, 0.6667, 0.1124], ["Ga", 0.3333, 0.1667, 0.1124], ["Ga", 0.5, 0.5, 0.1124], ["Ga", 0.6667, 0.8333, 0.1124], ["Ga", 0.5, 0.0, 0.1124], ["Ga", 0.6667, 0.3333, 0.1124], ["Ga", 0.8333, 0.6667, 0.1124], ["Ga", 0.8333, 0.1667, 0.1124], ["N", 0.1667, 0.6667, 0.1262], ["N", 0.3333, 1.0, 0.1262], ["N", 0.1667, 0.1667, 0.1262], ["N", 0.3333, 0.5, 0.1262], ["N", 0.5, 0.8333, 0.1262], ["N", 0.5, 0.3333, 0.1262], ["N", 0.6667, 0.6667, 0.1262], ["N", 0.8333, 1.0, 0.1262], ["N", 0.6667, 0.1667, 0.1262], ["N", 0.8333, 0.5, 0.1262], ["N", 0.0, 0.8333, 0.1262], ["N", 1.0, 0.3333, 0.1262], ["Ga", 0.1667, 0.6667, 0.1685], ["Ga", 0.3333, 1.0, 0.1685], ["Ga", 0.1667, 0.1667, 0.1685], ["Ga", 0.3333, 0.5, 0.1685], ["Ga", 0.5, 0.8333, 0.1685], ["Ga", 0.5, 0.3333, 0.1685], ["Ga", 0.6667, 0.6667, 0.1685], ["Ga", 0.8333, 1.0, 0.1685], ["Ga", 0.6667, 0.1667, 0.1685], ["Ga", 0.8333, 0.5, 0.1685], ["Ga", 0.0, 0.8333, 0.1685], ["Ga", 1.0, 0.3333, 0.1685], ["N", 0.0, 0.5, 0.1824], ["N", 0.1667, 0.8333, 0.1824], ["N", 0.0, 0.0, 0.1824], ["N", 0.1667, 0.3333, 0.1824], ["N", 0.3333, 0.6667, 0.1824], ["N", 0.3333, 0.1667, 0.1824], ["N", 0.5, 0.5, 0.1824], ["N", 0.6667, 0.8333, 0.1824], ["N", 0.5, 0.0, 0.1824], ["N", 0.6667, 0.3333, 0.1824], ["N", 0.8333, 0.6667, 0.1824], ["N", 0.8333, 0.1667, 0.1824], ["Ga", 0.0, 0.5, 0.2247], ["Ga", 0.1667, 0.8333, 0.2247], ["Ga", 0.0, 0.0, 0.2247], ["Ga", 0.1667, 0.3333, 0.2247], ["Ga", 0.3333, 0.6667, 0.2247], ["Ga", 0.3333, 0.1667, 0.2247], ["Ga", 0.5, 0.5, 0.2247], ["Ga", 0.6667, 0.8333, 0.2247], ["Ga", 0.5, 0.0, 0.2247], ["Ga", 0.6667, 0.3333, 0.2247], ["Ga", 0.8333, 0.6667, 0.2247], ["Ga", 0.8333, 0.1667, 0.2247], ["N", 0.1667, 0.6667, 0.2386], ["N", 0.3333, 1.0, 0.2386], ["N", 0.1667, 0.1667, 0.2386], ["N", 0.3333, 0.5, 0.2386], ["N", 0.5, 0.8333, 0.2386], ["N", 0.5, 0.3333, 0.2386], ["N", 0.6667, 0.6667, 0.2386], ["N", 0.8333, 1.0, 0.2386], ["N", 0.6667, 0.1667, 0.2386], ["N", 0.8333, 0.5, 0.2386], ["N", 0.0, 0.8333, 0.2386], ["N", 1.0, 0.3333, 0.2386], ["H", 0.3333, 1.0, 0.2606], ["H", 0.1667, 0.1667, 0.2606], ["H", 0.3333, 0.5, 0.2606], ["H", 0.5, 0.8333, 0.2606], ["H", 0.6667, 0.6667, 0.2606], ["H", 0.6667, 0.1667, 0.2606], ["H", 0.8333, 0.5, 0.2606], ["H", 0.0, 0.8333, 0.2606], ["H", 1.0, 0.3333, 0.2606], ["Zr", 0.4622, 0.9086, 0.7045], ["Si", 0.3569, 0.2432, 0.8126], ["Si", 0.4111, 0.2572, 0.8801], ["O", 0.3022, 0.1637, 0.9615], ["O", 0.5259, 0.0231, 0.9623], ["Si", 0.763, 0.0131, 0.666], ["Zr", 0.8852, 0.8637, 0.8882], ["O", 0.0261, 0.5887, 0.8607], ["Si", 0.3052, 0.4185, 0.7705], ["N", 0.3408, 0.9378, 0.9072], ["O", 0.5309, 0.6494, 0.7015], ["O", 0.7003, 0.3744, 0.7341], ["O", 0.7594, 0.5417, 0.8506], ["N", 0.1256, 0.0478, 0.7092], ["Zr", 0.1039, 0.4613, 0.8871], ["O", 0.6621, 0.2984, 0.9557], ["O", 0.138, 0.4554, 0.7], ["N", 0.4899, 0.5138, 0.6488], ["O", 0.7093, 0.6208, 0.7368], ["O", 0.505, 0.1826, 0.8769], ["O", 0.7313, 0.6686, 0.8966], ["Zr", 0.5387, 0.7765, 0.8536], ["O", 0.7631, 0.9012, 0.8562], ["O", 0.3568, 0.2575, 0.8474], ["O", 0.831, 0.6429, 0.6462], ["O", 0.174, 0.2745, 0.7585], ["O", 0.696, 0.3745, 0.6483], ["O", 0.8231, 0.6335, 0.9601], ["O", 0.6243, 0.0898, 0.9129], ["O", 0.3105, 0.708, 0.7009], ["O", 0.2386, 0.8924, 0.8374], ["Si", 0.0015, 0.992, 0.6828], ["Zr", 0.3276, 0.549, 0.6748], ["O", 0.6493, 0.4948, 0.6901], ["Zr", 0.9819, 0.3175, 0.6733], ["O", 0.8297, 0.1272, 0.8222], ["Zr", 0.3049, 0.3452, 0.9321], ["Si", 0.8187, 0.3222, 0.7386], ["O", 0.967, 0.3364, 0.9148], ["Si", 0.9345, 0.2923, 0.8268], ["O", 0.2868, 0.5547, 0.7765], ["Zr", 0.4821, 0.8295, 0.9343], ["O", 0.8686, 0.0032, 0.9129], ["O", 0.0458, 0.0047, 0.6489], ["O", 0.3392, 0.1233, 0.7438], ["Si", 0.7881, 0.9642, 0.8222], ["N", 0.9032, 0.5708, 0.6985], ["Si", 0.3022, 0.1166, 0.7083], ["N", 0.9698, 0.4655, 0.7498], ["N", 0.6698, 0.8718, 0.9565], ["O", 0.0458, 0.3681, 0.8014], ["Si", 0.4916, 0.0394, 0.888], ["O", 0.3383, 0.6672, 0.645], ["O", 0.0231, 0.3219, 0.8562], ["Si", 0.8325, 0.0, 0.9467], ["Si", 0.7515, 0.5222, 0.7177], ["Si", 0.9909, 0.3281, 0.9486], ["N", 0.4746, 0.9419, 0.7463], ["Si", 0.3464, 0.0011, 0.6556], ["O", 0.3524, 0.6875, 0.9601], ["Zr", 0.6737, 0.4884, 0.9304], ["O", 0.2039, 0.7088, 0.7567], ["O", 0.4861, 0.2341, 0.7988], ["N", 0.5352, 0.4188, 0.8934], ["O", 0.8467, 0.3782, 0.8284], ["O", 0.2627, 0.4497, 0.9028], ["Si", 0.5596, 0.6204, 0.7358], ["Zr", 0.1386, 0.0772, 0.7556], ["Zr", 0.1447, 0.7958, 0.8781], ["O", 0.4305, 0.4715, 0.746], ["O", 0.2121, 0.0988, 0.8019], ["Zr", 0.5015, 0.3494, 0.6636], ["O", 0.8516, 0.2792, 0.7071], ["Zr", 0.0841, 0.5505, 0.7848], ["N", 0.1341, 0.3199, 0.9583], ["O", 0.5045, 0.7631, 0.8968], ["O", 0.4951, 0.466, 0.9567], ["Zr", 0.5223, 0.1269, 0.7679], ["O", 0.3756, 0.2769, 0.6968], ["N", 0.8267, 0.1663, 0.9577], ["O", 0.9123, 0.9449, 0.8091], ["O", 0.9213, 0.0876, 0.6828], ["O", 0.2025, 0.8685, 0.6452], ["N", 0.2796, 0.1817, 0.9049], ["O", 0.9632, 0.9994, 0.9628], ["O", 0.3624, 0.7425, 0.8244], ["Zr", 0.4359, 0.7872, 0.7761], ["O", 0.1536, 0.8294, 0.9621], ["Zr", 0.1036, 0.606, 0.7184], ["O", 0.977, 0.6439, 0.8101], ["Si", 0.6624, 0.153, 0.946], ["O", 0.5642, 0.7419, 0.7552], ["N", 0.5003, 0.9534, 0.8588], ["Zr", 0.0585, 0.8872, 0.8117], ["O", 0.7278, 0.2001, 0.7618], ["O", 0.8692, 0.8382, 0.6912], ["N", 0.7062, 0.8614, 0.6473], ["O", 0.3691, 0.154, 0.6428], ["O", 0.4808, 0.9907, 0.6448], ["Si", 0.8946, 0.5378, 0.8379], ["Si", 0.64, 0.5516, 0.8703], ["O", 0.0491, 0.8821, 0.7695], ["Zr", 0.227, 0.006, 0.9313], ["N", 0.9709, 0.4756, 0.6493], ["Si", 0.8534, 0.5178, 0.6623], ["O", 0.5577, 0.6052, 0.8506], ["O", 0.8113, 0.1539, 0.6455], ["O", 0.4445, 0.9709, 0.7991], ["O", 0.8434, 0.5102, 0.9144], ["N", 0.3661, 0.024, 0.6918], ["O", 0.1672, 0.3626, 0.6496], ["O", 0.6569, 0.9873, 0.6916], ["N", 0.0417, 0.8365, 0.911], ["O", 0.9992, 0.843, 0.8558], ["Si", 0.39, 0.9038, 0.8309], ["O", 0.1433, 0.6503, 0.9083], ["Zr", 0.6971, 0.7011, 0.6714], ["Zr", 0.0064, 0.6557, 0.9373], ["O", 0.6291, 0.8661, 0.8104], ["O", 0.9911, 0.4696, 0.9625], ["O", 0.3562, 0.3795, 0.8001]]}, "definitions": "The barrier for holes is the channel's valence edge less the insulator's, and that for electrons is the insulator's conduction edge less the channel's. By our own rule, the glass's valence edge passes over one filled level for every 20 anions, which in oxides usually puts it 0.2 to 0.7 eV under the highest, and with nitrogen can put it further. Its conduction edge passes over up to as many empty levels that are spread over fewer than ten atoms.", "run_times": ["r²SCAN and HSE06 on the channel's crystal (4 atoms): 11 s on 16 vCPUs (Intel Xeon).", "melt, quench and vibrations of the glass with PET-MAD, 6 runs (107 atoms): 1,983 to 2,077 s each on 4 vCPUs (AMD EPYC).", "r²SCAN relaxation of the glass in the DFT code, 6 runs (107 atoms): 164 to 730 s each on 16 vCPUs (AMD EPYC, Intel Xeon).", "levels of the glass in the DFT code, once with HSE06 and twice with dielectric-dependent PBE0, 6 runs (107 atoms): 337 to 569 s each on 16 vCPUs (Intel Xeon).", "melt and quench of the insulator on the channel with PET-MAD, 10 runs (289 atoms): 852 to 2,166 s each on 16 vCPUs (AMD EPYC, Intel Xeon).", "r²SCAN relaxation of the stack in the DFT code, 10 runs (379 atoms): 428 to 929 s each on 16 vCPUs (Intel Xeon)."]}